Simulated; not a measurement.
{"formula": "CsHg5Br11", "space_group": "C2/m", "property": "relaxed structure and formation energy", "method": {"name": "r²SCAN+rVV10", "program": "dft", "known_error": "On layered crystals in our tests, it missed measured formation enthalpies by 0.08 eV per atom and volumes by 1.9% on average. Its competing phases and elements may have used any of our builds. Put on one zero, their energies agreed within 0.13 meV per atom in nine of ten, but about one magnetic run in fifty ended in another state."}, "notes": ["A learned potential took the relaxation's first steps, and DFT finished it. No distortion of lower symmetry was looked for, except any that an order of spins or orbitals brings, so the crystal may be unstable against one.", "The values with spin–orbit coupling rest on a further run, with no atom moved. All the others leave it out.", "The hull is built from a list of measured and predicted phases of these elements, in the same method. Most of those were relaxed by a learned potential and then loosely by DFT, which in a few left the potential's cell as it was.", "A label such as Hg1 counts that element's sites, in the structure's order.", "The formation energy is relative to bcc Cs, solid Hg and solid Br₂.", "Our list of phases has no other structure of this formula, so none was compared.", "The gap of a halide in r²SCAN+rVV10 is typically 25 to 35% too narrow, by our tests."], "values": {"formation_energy_eV_per_atom": -0.735, "energy_above_hull_meV_per_atom": 0, "cohesive_energy_eV_per_atom": 1.96, "band_gap_eV": 2.52, "gap_is_direct": false, "least_direct_gap_eV": 2.59, "density_g_per_cm3": 6.11, "volume_Å3_per_atom": 32.19, "magnetic_order": "none", "formation_energy_with_spin_orbit_eV_per_atom": -0.73, "band_gap_with_spin_orbit_eV": 2.43, "least_direct_gap_with_spin_orbit_eV": 2.53, "dimensions_of_bonding": 2, "is_polar": false, "nearest_neighbours_Å": {"Hg–Br": 2.46, "Cs–Br": 3.46}, "neighbours": {"Cs": "12 Br at 3.46 to 4.27 Å [CsBr₁₂ icosahedron]", "Hg1": "6 Br (2 at 2.46 and 4 at 3.30 Å, the nearest two 180° apart)", "Hg2": "7 Br (2 at 2.46 to 2.47 and 5 at 3.17 to 3.51 Å, the nearest two 175° apart)", "Br1": "4 Hg at 3.17 Å and 2 Cs at 3.46 Å", "Br2 and Br4": "3 Hg (1 at 2.46 and 2 at 3.30 to 3.51 Å) and 1 Cs at 3.87 to 4.27 Å", "Br3": "3 Hg (1 at 2.47, 1 at 3.28 and 1 at 3.35 Å) and 1 Cs at 3.78 Å"}, "shortest_distances_of_other_pairs_Å": {"Hg–Hg": 3.96}, "lowest_mixture_of_other_formulas": [{"formula": "HgBr2", "space_group": "Cmc2_1", "share_of_atoms": 0.529, "formation_energy_eV_per_atom": -0.542, "structure_is_from": "the Materials Project"}, {"formula": "CsHg2Br5", "space_group": "P2_1/m", "share_of_atoms": 0.471, "formation_energy_eV_per_atom": -0.947, "structure_is_from": "the Materials Project"}], "energy_above_that_mixture_meV_per_atom": -2}, "structure": {"cell": {"a": 12.133, "b": 14.92, "c": 6.91, "beta": 118.96}, "sites": [["Cs", "2a", 0, 0, 0], ["Hg", "2b", 0, 0.5, 0], ["Hg", "8j", 0.1857, 0.1663, 0.6821], ["Br", "2c", 0, 0, 0.5], ["Br", "4i", 0.3522, 0, 0.5992], ["Br", "8j", 0.0758, 0.2226, 0.2974], ["Br", "8j", 0.2017, 0.3761, 0.9244]], "relaxed_in": "r²SCAN+rVV10", "before_relaxation": {"source": "a guess, made by putting other elements into another crystal's structure, and relaxing or resizing it with learned potentials", "space_group": "C2/m", "cell": {"a": 12.4, "b": 15.328, "c": 7.117, "beta": 119.49}, "sites": [["Cs", "2a", 0, 0, 0], ["Hg", "2b", 0, 0.5, 0], ["Hg", "8j", 0.1871, 0.1626, 0.6744], ["Br", "2c", 0, 0, 0.5], ["Br", "4i", 0.3562, 0, 0.608], ["Br", "8j", 0.0778, 0.2175, 0.3005], ["Br", "8j", 0.2014, 0.3756, 0.9413]]}}, "notes_on_the_results": {"notes": ["Through its 6 Br, Hg1 shares edges with 4 Hg, and corners with 4 Hg (Hg–Br–Hg 134°). Through its 7 Br, Hg2 shares a face with 1 Hg, edges with 4 Hg, and corners with 4 Hg. That count leaves out Cs.", "The strongest bonds, judged by their lengths, form layers, and the shortest contact between those is Hg–Br at 3.28 Å.", "No moments survive from a start with parallel spins.", "The band gap is indirect, from the zone-boundary point k = (1, 0, −0.5) to Γ. The least direct gap lies at Γ. Here k is in the reciprocal axes of the conventional cell."]}, "run_times": {"relaxation_and_ground_state": ["The learned potential PET-MAD, first guess at the structure, which DFT may not use (17 atoms): 7 s on 4 vCPUs (AMD EPYC).", "r²SCAN+rVV10 single point (17 atoms, 24 k-points, spin-polarised): 12 s on 16 vCPUs (Intel Xeon).", "r²SCAN+rVV10 single point (17 atoms, 12 k-points): 15 s on 4 vCPUs (Intel Xeon).", "r²SCAN+rVV10 relaxation, 2 runs (17 atoms): 14 s (72 k-points, 2 steps) and 18 s (24 k-points, 7 steps) on 16 vCPUs (Intel Xeon).", "r²SCAN+rVV10 single point with band energies, 2 runs (17 atoms, 24 k-points): 14 s (bands at 33 k-points) and 22 s (bands at 51 k-points) on 16 vCPUs (Intel Xeon).", "r²SCAN+rVV10+SOC single point with band energies (17 atoms, 12 k-points, bands at 9 k-points): 35 s on 16 vCPUs (Intel Xeon).", "Together these used 32 vCPU-minutes."]}}